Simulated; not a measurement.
{"formula": "Ca2AgGa5", "space_group": "Cmcm", "property": "orbital make-up of the electronic states", "method": {"name": "r²SCAN, with Löwdin's projections of the states", "program": "our DFT code", "known_error": "In our tests on 61 crystals, our DFT code and VASP agreed within 0.05 eV on a centre and 1 point on a share nine times in ten, but another choice of orbitals often changes a share by 10 to 60% of itself, and typically moves a centre by 0.1 eV, or by 0.3 for an early metal's d and 0.7 for a metal's p."}, "notes": ["Our DFT code projects the states on free atoms' orbitals, made orthogonal by Löwdin's method, and our own script averages over energy, so counts and shares are approximate.", "A shell's centre is the mean energy of the middle 80% of its filled states, over all its element's atoms, and its marks are the means around their 10% and 90% points. Its count includes its share of the bonds, so a formally empty shell has one too.", "Energies are from the Fermi level, and states are counted down to −12 eV, or −17 for Ga 4s and Ga 4p. A shell may have gaps between its marks, so its centre is a mean and needn't be a level. Weight in a distant band can pull a mark far out, and the centre too.", "Densities of states are of both spins, and are converged to about 5%, except beside narrow peaks and in dips. Those at the Fermi level are averaged over about 0.1 eV, so beside a steep edge they take in its tail.", "The rest of the states lies in shells that aren't named, such as most elements' outer s, or in no orbital, as between the atoms. Most metals' empty p shells aren't projected on, so their neighbours' counts and shares take in part of that weight.", "The empty d shell of Ca is projected on for the shares, and not for the counts.", "The d shell of Ca is wide enough to take in part of the neighbours' states, so its weight at the Fermi level can be too high."], "structure": {"cell": {"a": 4.269, "b": 16.785, "c": 9.169}, "sites": [["Ca", "4a", 0, 0, 0], ["Ca", "4c", 0, 0.1981, 0.25], ["Ag", "4c", 0, 0.553, 0.25], ["Ga", "4c", 0, 0.4016, 0.25], ["Ga", "8f", 0, 0.1927, 0.6065], ["Ga", "8f", 0, 0.3531, 0.524]], "relaxed_in": "r²SCAN", "starting_structure": "a calculated one from the Alexandria database"}, "values": {"filled_shells": {"Ag 4d": {"electrons_per_atom": 9.8, "centre_eV": -5.36, "lower_mark_eV": -6.0, "upper_mark_eV": -4.7}, "Ga 4s": {"electrons_per_atom": 1.2, "centre_eV": -6.43, "lower_mark_eV": -9.9, "upper_mark_eV": -2.0}, "Ga 4p": {"electrons_per_atom": 2.4, "centre_eV": -3.31, "lower_mark_eV": -8.0, "upper_mark_eV": -0.7}}, "states_at_the_fermi_level_per_eV_per_atom": 0.35, "mean_states_per_eV_per_atom_in_ranges_from_the_fermi_level": {"−1.5 to 0 eV": 0.35, "−0.3 to 0 eV": 0.34, "0 to 0.3 eV": 0.3, "0 to 1.5 eV": 0.34}, "shares_at_the_fermi_level_percent": {"Ga 4p": 49, "Ca 3d": 26, "Ga 4s": 9, "Ag 4d": 1, "the rest": 15}, "states_at_the_fermi_level_per_eV_per_atom_of_its_element": {"Ca 3d": 0.36, "Ag 4d": 0.036, "Ga 4s": 0.049, "Ga 4p": 0.27}}, "ground_state": {"method": "r²SCAN", "program": "our DFT code", "energy_above_hull_meV_per_atom": 51, "magnetic_order": "none"}, "notes_on_the_results": {"notes": ["Within 1.5 eV of the Fermi level the density of states, per eV and atom and averaged over about 0.1 eV, is highest (0.48) at the upper end of that range. Within 1.5 eV of the Fermi level it is lowest (0.25) at +0.30 eV."]}, "run_times": {"this_property": ["Our DFT code, r²SCAN single point with density of states, 2 runs (16 atoms, 324 k-points, 1,792-point k-mesh for the density of states): 49 to 91 s each on 16 vCPUs.", "Of these, the runs added for the analysis of the shells (methods run: r²SCAN) used 13 vCPU-minutes.", "Of these, the runs added for the analysis of the Fermi level (methods run: r²SCAN) used 24 vCPU-minutes.", "A calculation may also rest on runs that weren't added for it."]}}